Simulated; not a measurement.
{"formula": "Lu3Al5O12", "space_group": "Ia-3d", "property": "large polarons", "method": {"name": "r²SCAN, by Fröhlich's model and Feynman's solution of it, from the band masses, the Born charges and the vibrations at Γ", "program": "dft", "known_error": "In our tests on six simple semiconductors and halides, the electrons' coupling lay within 20% of the value that follows from measurements in five (listed by Devreese, arXiv:cond-mat/0004497) and was half of it in CuCl (whose measured phonon we took from memory), and holes, edges of d or f bands and compounds of Pb, Bi or Po weren't tested."}, "notes": ["r²SCAN puts lutetium's filled 4f level too high, which may make the holes too heavy. In our tests on 66 wide-gap oxides of Lu, their conductivity mass in r²SCAN was typically 1.5 times that on HSE06's bands, and in 20 it was over twice that.", "Masses are in electron masses, at the polar phonons' energy from each band edge, and α is the Fröhlich coupling. The model leaves out short-range forces, which can trap a carrier whatever its α.", "The remaining notes are on the crystal's structure and ground state.", "The gap in r²SCAN is typically 20 to 30% too narrow, by our tests."], "values": {"electron_frohlich_coupling": 2.93, "electron_polaron_binding_meV": 220, "electron_polaron_mass_m_e": 1.9, "hole_frohlich_coupling": null, "hole_polaron_binding_meV": null, "hole_polaron_mass_m_e": null, "mean_longitudinal_polar_phonon_meV": 72}, "structure": {"cell": {"a": 11.897}, "sites": [["Lu", "24c", 0.125, 0, 0.25], ["Al", "16a", 0, 0, 0], ["Al", "24d", 0.375, 0, 0.25], ["O", "96h", 0.0298, 0.0522, 0.6494]], "relaxed_in": "r²SCAN", "starting_structure": "a calculated one from the Materials Project"}, "ground_state": {"method": "r²SCAN", "program": "dft", "energy_above_hull_meV_per_atom": 0, "magnetic_order": "none"}, "notes_on_the_results": {"notes": ["ε∞ is 3.43 and ε₀ is 11.7, and 1/ε∞ − 1/ε₀, as a mean over directions, is 0.206. The longitudinal polar modes that screen most lie between 26 and 108 meV. One mean stands for them only roughly.", "Electrons, at Γ: the conductivity mass is 1.0, and α uses ⟨√m⟩² = 1.0. Summed over the polar modes, α is 2.93, and with a mean phonon of 72 meV the length √(ħ/2mω) is 7.3 Å. The polaron is bound by 220 meV, and its mass is 1.9.", "Holes, at H: the conductivity mass is 5.7, and α uses ⟨√m⟩² = 4.4, over 2 bands. Summed over the polar modes, α is 6.15, and with a mean phonon of 72 meV the length √(ħ/2mω) is 3.5 Å. The polaron is bound by 498 meV, and its mass is 43. The bands' mixing, which is left out, would make the polaron heavier. By direction and band, the masses run from about 2.7 to 8.9 or more, so one mass stands for them only roughly. The polaron's binding and mass are unsure, since so strongly coupled a carrier may well trap itself and hop, which a large polaron's model doesn't describe. Many carriers would lie further from the edge than the band was followed, so the conductivity mass and the polaron's mass are rough. None of these numbers for the holes counts as a value, since in r²SCAN another valley at Γ, or a flat stretch of the band, lies within 0.05 eV of their edge, and the model leaves that out.", "Each band within 0.12 eV of an edge is calculated out to 0.4 Å⁻¹ from it, and interpolated smoothly between the calculated directions. The conductivity mass is from the carriers' mean squared speed in those bands, by Boltzmann's weights. Their kT is set to two fifths of the phonons' energy, so that a parabolic band's current would be carried at that energy.", "For the coupling and the range of masses, a band is taken as a parabola in each direction, which understates α and the polaron's mass where it flattens further out. Where it doesn't reach the phonons' energy, the parabola is fitted where it comes nearest to that, and is rough. In the coupling, a split-off band counts by its Boltzmann factor at 300 K, or is left out if it's over 0.04 eV away and flat in some direction. A polaron's mass is the conductivity mass times the factor that Feynman's whole solution gives for the ellipsoid that best fits its band."]}, "run_times": {"this_property": ["r²SCAN DFPT Γ-point phonons, permittivity and Born charges with their ground state (80 atoms, 3×3×3 k-mesh): 55 min on 16 vCPUs (AMD EPYC).", "r²SCAN single point with band energies, 4 runs (80 atoms, 3×3×3 k-mesh): from 17 s (bands at 2 k-points) to 89 s (bands at 49 k-points) on 16 vCPUs (AMD EPYC), summing to 3.3 min.", "Together these used 15 vCPU-hours."]}}